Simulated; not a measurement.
{"formula": "Zn4AsNCl2", "space_group": "I-4", "property": "refractive index and optical absorption", "method": {"name": "r²SCAN by independent particles, moved to HSE06's gap, without excitons, local fields, phonons or spin–orbit coupling", "program": "dft", "known_error": "In our tests on 54 crystals with direct gaps over 1.2 eV, it missed the refractive index measured below the gap by 3% on average, while Abbe numbers were about a quarter too high, and absorption near the edge was often only half the measured."}, "notes": ["The onsets share the error of HSE06's gap. In our tests on 150 semiconductors to which it gave 1 to 4 eV, HSE06 missed the measured gap by 0.3 eV on average, and was up to about 1 eV too narrow in ionic ones.", "The remaining notes are on the crystal's structure and ground state.", "The gap in r²SCAN is typically 20 to 30% too narrow, by our tests."], "values": {"refractive_index_at_long_wavelengths": 2.25, "electronic_permittivity": 5.08, "refractive_index_at_589_nm": 2.4, "birefringence_at_long_wavelengths": 0.013, "birefringence_at_589_nm": 0.001, "abbe_number": null, "onset_of_direct_absorption_at_1_per_μm_eV": 2.48, "onset_above_band_gap_eV": 0.14, "onset_of_direct_absorption_at_10_per_μm_eV": 3.78, "direct_absorption_at_589_nm_per_μm": 0, "efficiency_of_an_ideal_solar_cell_0.5_μm_thick_by_direct_absorption_percent": 11.7}, "structure": {"cell": {"a": 5.432, "c": 10.736}, "sites": [["Zn", "8g", 0.1698, 0.2851, 0.1378], ["As", "2a", 0, 0, 0], ["N", "2c", 0, 0.5, 0.25], ["Cl", "2b", 0, 0, 0.5], ["Cl", "2d", 0, 0.5, 0.75]], "relaxed_in": "r²SCAN", "starting_structure": "a calculated one from the Open Quantum Materials Database"}, "ground_state": {"method": "r²SCAN", "program": "dft", "energy_above_hull_meV_per_atom": 46, "magnetic_order": "none"}, "notes_on_the_results": {"notes": ["Every transition is moved up by 0.65 eV, which makes the least direct gap 2.45 eV, as in HSE06. The band gap in HSE06 is 2.34 eV, and without phonons nothing is absorbed between the two.", "The transition across r²SCAN's least direct gap, at Γ, is allowed: its Kane energy 2|p|²/m is 4.56 eV, as a mean over polarisations (6.8 across c and 0.00 along c). That is summed over the 2 transitions within about 0.03 eV of the lowest.", "Some polarisation reaches 1 per μm at 2.46 eV, and at 2.84 eV all of them do, a spread of 0.38 eV. By axis, it is first reached at 2.46 eV across c and 2.84 eV along c.", "Up to 9 eV, the mean ε₂, smoothed by 0.1 eV, has peaks of 5.4 at 4.9 eV, 6.2 at 6.1 eV and 7.1 at 7.2 eV.", "The mean index rises by 0.1710 from 656 to 486 nm, for an Abbe number of 8.2, which doesn't count, since the crystal absorbs at or near those wavelengths.", "Sunlight (AM1.5G) offers 8.4 mA/cm² above the band gap of 2.34 eV, of which a film 500 nm thick on a mirror, with no reflection at its front, absorbs 6.3 by direct transitions. With only the radiative loss of a perfect absorber with that gap, a film's efficiency would be 11.7%."]}, "run_times": {"this_property": ["HSE06 single point with band energies (8 atoms, 75 k-points, bands at 5 k-points): 24 s on 16 vCPUs (Intel Xeon).", "r²SCAN single point with independent-particle optics (8 atoms, 5×5×5 k-mesh, 73 bands, k·p interpolation between the k-points): 42 s on 4 vCPUs (Intel Xeon).", "r²SCAN single point with independent-particle optics (8 atoms, 5×5×5 k-mesh, 1 k-point for the optics, 14 empty bands): 17 s on 4 vCPUs (Intel Xeon).", "Together these used 10 vCPU-minutes."]}}